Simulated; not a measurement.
{"formula": "Y4N3", "space_group": "I4/mmm", "property": "relaxed structure and formation energy", "method": {"name": "r²SCAN", "program": "dft", "known_error": "On compounds other than oxides and halides in our tests, it missed measured formation enthalpies by 0.06 eV per atom and volumes by 1.6% on average. Its competing phases and elements may have used any of our builds. Put on one zero, their energies agreed within 0.13 meV per atom in nine of ten, but about one magnetic run in fifty ended in another state."}, "notes": ["A learned potential took the relaxation's first steps, and DFT finished it. No distortion of lower symmetry was looked for, except any that an order of spins or orbitals brings, so the crystal may be unstable against one.", "The hull is built from a list of measured and predicted phases of these elements, in the same method. Most of those were relaxed by a learned potential and then loosely by DFT, which in a few left the potential's cell as it was.", "In our tests the cohesive energies of 22 transition metals missed by 0.4 eV per atom on average, and a compound carries its elements' errors in proportion.", "The states at the Fermi level are averaged over about 0.1 eV.", "A label such as Y1 counts that element's sites, in the structure's order.", "The formation energy is relative to hcp Y (ferromagnetic in r²SCAN, unlike the real metal; the moments lower that metal by about 40 meV per Y atom) and N₂ molecules.", "Our list of phases has no other structure of this formula, so none was compared."], "structure": {"cell": {"a": 4.917, "c": 9.83}, "sites": [["Y", "4c", 0, 0.5, 0], ["Y", "4e", 0, 0, 0.2391], ["N", "2a", 0, 0, 0], ["N", "4d", 0, 0.5, 0.25]], "relaxed_in": "r²SCAN", "before_relaxation": {"source": "a calculated one from the Alexandria database", "space_group": "I4/mmm", "cell": {"a": 4.943, "c": 9.86}, "sites": [["Y", "4c", 0, 0.5, 0], ["Y", "4e", 0, 0, 0.2397], ["N", "2a", 0, 0, 0], ["N", "4d", 0, 0.5, 0.25]]}}, "values": {"formation_energy_eV_per_atom": -1.611, "energy_above_hull_meV_per_atom": 69, "cohesive_energy_eV_per_atom": 6.02, "band_gap_eV": 0.0, "states_at_fermi_level_per_eV_per_atom": 0.29, "unenhanced_sommerfeld_coefficient_mJ_per_K2_per_mol_of_atoms": 0.69, "density_g_per_cm3": 5.56, "volume_Å3_per_atom": 16.98, "magnetic_order": "none", "dimensions_of_bonding": 3, "is_polar": false, "nearest_neighbours_Å": {"Y–N": 2.35}, "neighbours": {"Y1": "4 N at 2.46 Å and 12 Y (4 at 3.40, 4 at 3.48 and 4 at 3.55 Å)", "Y2": "5 N (1 at 2.35 and 4 at 2.46 Å) and 12 Y (4 at 3.40, 4 at 3.48 and 4 at 3.55 Å)", "N1": "6 Y (2 at 2.35 and 4 at 2.46 Å)", "N2": "6 Y at 2.46 Å"}, "lowest_mixture_of_other_formulas": [{"formula": "YN", "space_group": "Fm-3m", "share_of_atoms": 0.857, "formation_energy_eV_per_atom": -1.959, "structure_is_from": "the Materials Project"}, {"formula": "Y", "share_of_atoms": 0.143}], "energy_above_that_mixture_meV_per_atom": 69}, "notes_on_the_results": {"notes": ["Through its 4 N, Y1 shares edges with 4 Y, and corners with 12 Y (Y–N–Y 90 to 180°). Through its 5 N, Y2 shares edges with 8 Y, and corners with 9 Y (Y–N–Y 92 to 180°).", "The relaxed crystal is itself among the listed phases, one from Alexandria.", "No lower state came from starting with parallel or opposed spins."]}, "run_times": {"relaxation_and_ground_state": ["The learned potential PET-MAD, first guess at the structure, which DFT may not use (7 atoms): 12 s on 4 vCPUs (AMD EPYC).", "r²SCAN single point, 12 runs: from 5 s (7 atoms, 245 k-points, light settings) to 20 s (14 atoms, 128 k-points, spin-polarised, light settings) on 4 vCPUs (AMD EPYC), summing to 2.1 min.", "r²SCAN relaxation (7 atoms, 400 k-points, 5 steps): 13 s on 4 vCPUs (AMD EPYC).", "r²SCAN single point with band energies (7 atoms, 400 k-points, bands at 199 k-points): 14 s on 4 vCPUs (AMD EPYC).", "Together these used 11 vCPU-minutes."]}}